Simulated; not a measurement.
{"material": "amorphous Al₀.₇Ga₀.₃O₁.₅ on monolayer WSe₂", "family": "amorphous insulators on monolayer channels", "design": {"channel": "WSe2", "host": "Al", "guest": "Ga", "share": 0.3, "nitrogen": 0}, "what": "one cell of amorphous Al₀.₇Ga₀.₃O₁.₅", "formula": "Al35Ga15O75", "method": "Quenched from the melt with the learned potential PET-MAD, which also gave the vibrations, and relaxed with its cell in r²SCAN (our DFT code). The gap with vibrations is from one snapshot, so its difference from the gap at rest is noisy. A gap is at Γ. It passes over one filled level for every 20 anions, and up to as many empty ones that are spread over fewer than ten atoms. Our DFT code is version 0.2.0, and VASP is version 6.6.1, in our patched build r10. PET-MAD gives forces in two ways, as the gradient of its energy and by a quicker direct prediction, which needn't agree with it. This cell was quenched with the gradient, and the glasses in the method's own check against measurements with the direct forces. The optical permittivity is from r²SCAN in VASP.", "check_against_measurements": {"summary": "This method failed its check, against 20 barriers for holes by photoemission on MoS₂ and WS₂ of one or more layers. A change of insulator was 1.31 eV off (root mean square), where 0.5 was allowed and predicting no change gives 1.28. The values were 1.0 eV off, and the worst, one each of TiO₂ and ZnO, 2.5 eV. Three changes of channel on silica were 0.95 eV off, against 0.57. Six conduction edges by internal photoemission were from 0.4 eV too low to 1.4 eV too high. These figures are from before hydrogen was tethered to the anions in the melt. The channel's gap, which the barrier for electrons subtracts, is unchecked, as are the density, the permittivity and the bonds.", "properties": {}}, "caveats": ["By our own rule, a cell is partly crystallised if its cations' strongest Bragg peak is over half a perfect crystal's. Glassy ones have 0.15 to 0.4 of it, and some lie between.", "The hybrid's gaps of these glasses can miss those of real films by about 2 eV either way. Silica's is 9.9 eV against a measured 8.9 (Afanas'ev and Stesmans, 2000)."], "quench_ps": 13.8, "partly_crystallised": false, "density_g_cm3": 3.467, "optical_permittivity_zz": 2.799, "gap_ev": {"r2scan": 3.338, "hse06": 4.455, "dielectric_dependent_pbe0": 6.279, "dielectric_dependent_pbe0_with_vibrations": 6.145}, "cations": {"Al": {"anions_around": 4.314, "median_bond_angstrom": 1.791}, "Ga": {"anions_around": 4.333, "median_bond_angstrom": 1.885}}, "largest_force_left_ev_angstrom": 0.046, "structure_from_learned_potential": {"lattice_angstrom": [[11.545, 0.0, 0.0], [0.0, 11.545, 0.0], [0.0, 0.0, 11.545]], "sites_fractional": [["O", 0.9991, 0.2475, 0.81], ["O", 0.0508, 0.6104, 0.2299], ["Ga", 0.5797, 0.5392, 0.3232], ["O", 0.7592, 0.25, 0.1801], ["Al", 0.1325, 0.3001, 0.223], ["O", 0.5231, 0.4603, 0.1847], ["O", 0.3103, 0.8446, 0.7435], ["Al", 0.7104, 0.6821, 0.529], ["Al", 0.9678, 0.8657, 0.9434], ["O", 0.6117, 0.7583, 0.0309], ["O", 0.6691, 0.0589, 0.6547], ["O", 0.7218, 0.4168, 0.7995], ["Ga", 0.7796, 0.1024, 0.1111], ["Al", 0.4219, 0.7621, 0.6752], ["O", 0.161, 0.194, 0.9875], ["Al", 0.959, 0.2815, 0.6652], ["O", 0.2005, 0.1168, 0.5283], ["Ga", 0.3049, 0.4447, 0.3832], ["O", 0.8866, 0.0064, 0.1674], ["Al", 0.4065, 0.9785, 0.7485], ["O", 0.7579, 0.8358, 0.5276], ["O", 0.5644, 0.9242, 0.2295], ["O", 0.7635, 0.7521, 0.1716], ["Al", 0.6626, 0.3344, 0.6728], ["O", 0.7307, 0.6372, 0.6663], ["O", 0.0226, 0.9272, 0.5075], ["Al", 0.2949, 0.19, 0.6187], ["O", 0.1333, 0.9196, 0.2761], ["O", 0.41, 0.3219, 0.3904], ["O", 0.8485, 0.3722, 0.9703], ["O", 0.1624, 0.3508, 0.36], ["Al", 0.6077, 0.3596, 0.889], ["Al", 0.6101, 0.8909, 0.5464], ["O", 0.3407, 0.3395, 0.595], ["O", 0.9166, 0.1894, 0.0462], ["O", 0.5735, 0.455, 0.6298], ["Al", 0.1825, 0.8926, 0.8205], ["Al", 0.2942, 0.2513, 0.0301], ["O", 0.0109, 0.8258, 0.091], ["O", 0.2514, 0.5177, 0.7764], ["Al", 0.8797, 0.2351, 0.9014], ["O", 0.6593, 0.3954, 0.3345], ["Ga", 0.1272, 0.1388, 0.8345], ["Ga", 0.804, 0.1282, 0.5798], ["O", 0.2287, 0.2369, 0.7517], ["O", 0.3514, 0.6921, 0.5605], ["Al", 0.4655, 0.9563, 0.3379], ["O", 0.1662, 0.7229, 0.3975], ["Ga", 0.0455, 0.0987, 0.075], ["O", 0.4033, 0.1407, 0.0206], ["Al", 0.3409, 0.9992, 0.9976], ["O", 0.7247, 0.5952, 0.4044], ["Al", 0.2134, 0.0456, 0.2577], ["Al", 0.9621, 0.536, 0.1413], ["O", 0.0749, 0.3706, 0.6195], ["O", 0.7959, 0.1288, 0.8437], ["O", 0.2924, 0.0206, 0.8567], ["O", 0.3366, 0.3933, 0.9999], ["O", 0.6539, 0.0765, 0.0201], ["O", 0.9513, 0.5339, 0.7954], ["O", 0.4145, 0.1017, 0.6526], ["Al", 0.3974, 0.2202, 0.2815], ["Al", 0.839, 0.5104, 0.8943], ["O", 0.8395, 0.4628, 0.2006], ["O", 0.966, 0.1416, 0.6027], ["O", 0.7179, 0.6054, 0.9043], ["Al", 0.0824, 0.0449, 0.5872], ["Ga", 0.3656, 0.5048, 0.8797], ["O", 0.1174, 0.0092, 0.7319], ["O", 0.5769, 0.2575, 0.5517], ["O", 0.3668, 0.6112, 0.0049], ["Ga", 0.8048, 0.4633, 0.3583], ["Ga", 0.0707, 0.4257, 0.4682], ["O", 0.2852, 0.2734, 0.1842], ["Al", 0.3211, 0.7515, 0.0274], ["Al", 0.8772, 0.331, 0.1185], ["Al", 0.6534, 0.0923, 0.8196], ["O", 0.5962, 0.3107, 0.0305], ["O", 0.5502, 0.0084, 0.4598], ["O", 0.2372, 0.9976, 0.1113], ["O", 0.4513, 0.532, 0.4304], ["Ga", 0.5446, 0.8269, 0.9075], ["O", 0.8068, 0.0503, 0.4474], ["O", 0.9205, 0.417, 0.4467], ["Al", 0.7661, 0.7085, 0.0099], ["Al", 0.6244, 0.3345, 0.1941], ["O", 0.0865, 0.685, 0.618], ["Al", 0.4472, 0.7084, 0.4244], ["Ga", 0.3858, 0.4969, 0.1199], ["O", 0.8243, 0.834, 0.9473], ["O", 0.5688, 0.7422, 0.5111], ["O", 0.8047, 0.2822, 0.6318], ["Ga", 0.0187, 0.6622, 0.7528], ["O", 0.2064, 0.8309, 0.967], ["O", 0.5928, 0.2372, 0.7948], ["O", 0.5385, 0.9817, 0.8453], ["O", 0.4189, 0.8666, 0.0073], ["O", 0.4973, 0.893, 0.6493], ["O", 0.5157, 0.4765, 0.8552], ["O", 0.2048, 0.5165, 0.4894], ["O", 0.5087, 0.7097, 0.7937], ["Al", 0.6092, 0.7885, 0.1849], ["Al", 0.5457, 0.1126, 0.5729], ["Al", 0.1544, 0.8628, 0.1206], ["O", 0.533, 0.6862, 0.2779], ["Al", 0.868, 0.9161, 0.4584], ["O", 0.53, 0.2093, 0.2115], ["O", 0.3857, 0.8383, 0.3799], ["O", 0.2878, 0.5313, 0.2449], ["O", 0.1003, 0.1483, 0.2223], ["O", 0.0405, 0.0058, 0.9454], ["O", 0.3553, 0.0749, 0.3098], ["O", 0.0448, 0.8019, 0.8246], ["Al", 0.1883, 0.6499, 0.2607], ["Al", 0.4815, 0.3837, 0.5285], ["O", 0.9245, 0.828, 0.345], ["O", 0.2492, 0.7483, 0.1623], ["Al", 0.072, 0.8419, 0.3891], ["Ga", 0.2173, 0.3908, 0.6941], ["Al", 0.5457, 0.1689, 0.0636], ["Al", 0.2049, 0.6621, 0.5352], ["Ga", 0.6276, 0.5756, 0.7674], ["Ga", 0.8852, 0.8496, 0.1904], ["O", 0.8952, 0.6002, 0.0217], ["O", 0.029, 0.3789, 0.1425]]}, "structure_after_r2scan": {"lattice_angstrom": [[11.4, -0.156, 0.005], [-0.156, 11.452, -0.002], [0.005, -0.002, 11.705]], "sites_fractional": [["O", 0.9947, 0.2449, 0.8147], ["O", 0.0543, 0.622, 0.2226], ["Ga", 0.582, 0.5403, 0.3235], ["O", 0.7609, 0.2519, 0.1882], ["Al", 0.1311, 0.2983, 0.2236], ["O", 0.528, 0.4629, 0.1816], ["O", 0.3086, 0.8418, 0.7428], ["Al", 0.7143, 0.6874, 0.5319], ["Al", 0.9614, 0.8652, 0.9385], ["O", 0.6066, 0.7543, 0.033], ["O", 0.6697, 0.0607, 0.641], ["O", 0.7261, 0.4134, 0.8], ["Ga", 0.7786, 0.1004, 0.1273], ["Al", 0.4218, 0.7606, 0.6777], ["O", 0.1594, 0.1923, 0.9893], ["Al", 0.9577, 0.2783, 0.6726], ["O", 0.202, 0.1205, 0.5331], ["Ga", 0.3039, 0.443, 0.3833], ["O", 0.8949, 0.0059, 0.1686], ["Al", 0.4068, 0.9779, 0.7478], ["O", 0.7614, 0.8448, 0.5302], ["O", 0.5629, 0.9212, 0.2336], ["O", 0.7624, 0.7517, 0.1689], ["Al", 0.6643, 0.3385, 0.6708], ["O", 0.7361, 0.6452, 0.6689], ["O", 0.0257, 0.9284, 0.5031], ["Al", 0.2958, 0.1927, 0.6254], ["O", 0.1321, 0.9113, 0.2706], ["O", 0.4072, 0.3201, 0.3933], ["O", 0.8487, 0.3734, 0.9752], ["O", 0.1599, 0.3464, 0.3605], ["Al", 0.6071, 0.3553, 0.8862], ["Al", 0.612, 0.8966, 0.548], ["O", 0.3431, 0.3432, 0.6001], ["O", 0.9129, 0.1897, 0.0498], ["O", 0.5783, 0.4604, 0.6292], ["Al", 0.1813, 0.8901, 0.8186], ["Al", 0.2943, 0.25, 0.0335], ["O", 0.0066, 0.8256, 0.0837], ["O", 0.2527, 0.5192, 0.7803], ["Al", 0.8751, 0.2348, 0.908], ["O", 0.6594, 0.3976, 0.3347], ["Ga", 0.1227, 0.1364, 0.8388], ["Ga", 0.8051, 0.1357, 0.5615], ["O", 0.2273, 0.2377, 0.7555], ["O", 0.353, 0.6888, 0.5628], ["Al", 0.4621, 0.9533, 0.3382], ["O", 0.1659, 0.7198, 0.3987], ["Ga", 0.0377, 0.0936, 0.0762], ["O", 0.4035, 0.1412, 0.0206], ["Al", 0.339, 0.9996, 0.9944], ["O", 0.7297, 0.5996, 0.4088], ["Al", 0.2105, 0.0417, 0.2505], ["Al", 0.9628, 0.5422, 0.1393], ["O", 0.0742, 0.3686, 0.6221], ["O", 0.7854, 0.1293, 0.852], ["O", 0.2933, 0.0194, 0.8548], ["O", 0.3373, 0.3934, 0.0031], ["O", 0.6504, 0.0613, 0.0487], ["O", 0.9521, 0.5295, 0.7978], ["O", 0.4149, 0.1025, 0.6532], ["Al", 0.3957, 0.2202, 0.2833], ["Al", 0.8376, 0.5089, 0.8961], ["O", 0.8394, 0.4679, 0.2008], ["O", 0.964, 0.139, 0.606], ["O", 0.715, 0.6019, 0.9053], ["Al", 0.083, 0.0447, 0.5896], ["Ga", 0.3665, 0.5038, 0.8834], ["O", 0.1154, 0.0071, 0.7322], ["O", 0.5773, 0.2621, 0.5483], ["O", 0.3704, 0.6113, 0.006], ["Ga", 0.8072, 0.4687, 0.3579], ["Ga", 0.0705, 0.4176, 0.471], ["O", 0.2854, 0.2734, 0.1857], ["Al", 0.3247, 0.752, 0.0239], ["Al", 0.8781, 0.3327, 0.1212], ["Al", 0.6514, 0.0953, 0.7977], ["O", 0.6013, 0.3055, 0.0272], ["O", 0.5471, 0.0092, 0.4578], ["O", 0.2337, 0.9957, 0.1063], ["O", 0.4536, 0.5314, 0.4323], ["Ga", 0.5523, 0.8312, 0.9089], ["O", 0.8139, 0.0567, 0.432], ["O", 0.9196, 0.4142, 0.444], ["Al", 0.762, 0.7065, 0.0101], ["Al", 0.6266, 0.3375, 0.1939], ["O", 0.0865, 0.6843, 0.6186], ["Al", 0.4497, 0.7064, 0.4276], ["Ga", 0.3878, 0.4981, 0.1212], ["O", 0.8155, 0.8326, 0.9404], ["O", 0.5721, 0.7452, 0.5122], ["O", 0.8052, 0.2834, 0.6288], ["Ga", 0.0153, 0.6605, 0.7502], ["O", 0.2067, 0.8267, 0.964], ["O", 0.5892, 0.2379, 0.7844], ["O", 0.5434, 0.9845, 0.8407], ["O", 0.422, 0.8715, 0.0022], ["O", 0.4971, 0.8939, 0.6488], ["O", 0.5156, 0.4715, 0.8522], ["O", 0.2048, 0.5139, 0.4895], ["O", 0.5113, 0.7118, 0.7945], ["Al", 0.6076, 0.7882, 0.1848], ["Al", 0.5417, 0.1161, 0.566], ["Al", 0.1533, 0.856, 0.1153], ["O", 0.5341, 0.6859, 0.2814], ["Al", 0.8711, 0.9213, 0.4537], ["O", 0.5276, 0.2133, 0.2116], ["O", 0.3829, 0.8324, 0.3824], ["O", 0.2904, 0.5319, 0.2472], ["O", 0.0987, 0.1449, 0.2204], ["O", 0.0348, 0.0072, 0.942], ["O", 0.3525, 0.0713, 0.3069], ["O", 0.0407, 0.8005, 0.8235], ["Al", 0.1948, 0.6535, 0.2611], ["Al", 0.4822, 0.3886, 0.5287], ["O", 0.9223, 0.826, 0.3452], ["O", 0.2553, 0.7495, 0.1588], ["Al", 0.0724, 0.8385, 0.388], ["Ga", 0.2181, 0.3921, 0.6973], ["Al", 0.5479, 0.1642, 0.0686], ["Al", 0.2042, 0.6603, 0.5347], ["Ga", 0.6289, 0.5785, 0.7668], ["Ga", 0.8892, 0.8472, 0.1916], ["O", 0.8942, 0.6031, 0.0205], ["O", 0.0304, 0.3822, 0.146]]}, "run_times": ["r²SCAN and HSE06 on the channel in our DFT code, 2 runs (3 to 12 atoms): 24 to 45 s each on 16 vCPUs (AMD EPYC, Intel Xeon).", "melt and quench of the film with PET-MAD, 16 runs (162 atoms): 1,930 to 3,237 s each on 4 vCPUs (AMD EPYC).", "relaxation of the sheet on the film with PET-MAD and D3, 16 runs (198 atoms): 364 to 980 s each on 4 vCPUs (AMD EPYC).", "r²SCAN+rVV10 relaxation of the stack in our DFT code, 16 runs (198 atoms): 70 to 210 s each on 16 vCPUs (AMD EPYC, Intel Xeon).", "melt, quench and vibrations of the glass with PET-MAD, on its energy's gradient, 6 runs (125 atoms): 5,572 to 5,765 s each on 4 vCPUs (AMD EPYC).", "r²SCAN relaxation of the glass in our DFT code, 6 runs (125 atoms): 160 to 303 s each on 16 vCPUs (AMD EPYC, Intel Xeon).", "levels of the glass in our DFT code, once with HSE06 and twice with dielectric-dependent PBE0, 6 runs (125 atoms): 225 to 389 s each on 16 vCPUs (AMD EPYC, Intel Xeon)."]}